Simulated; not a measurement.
{"what": "The passage of one Ni atom through monolayer 1H-MoS₂ with no defect, at 6% biaxial tension.", "series": ["Metals through monolayer 1H-MoS₂ with no defect, at 6% biaxial tension (the metal changes)", "Ni through monolayer 1H-MoS₂ with no defect, under biaxial tension (the strain changes)"], "method": "Plane-wave PAW DFT in our DFT code, with a smooth cutoff about 480 eV, Gaussian smearing of 0.01 eV, a dipole correction and a search for lower electronic states at each minimum and top. Structures, and every value that names no other method, are from r²SCAN+rVV10 on Γ alone, at its own lattice constant. The values of HSE06+rVV10, rev-vdW-DF2, RPBE are single points at those structures, and not their own minima or saddles. HSE06's rVV10 has our DFT code's own fitted damping. RPBE has no dispersion. Each value under energies includes the change that r²SCAN+rVV10 gave on a Γ-centred 3×3 k-mesh. The periodic cell is neutral, with one guest, and the sheet free-standing, with no substrate, metal film or field. Energies are static, with no zero-point or thermal terms, and with collinear spin and no spin–orbit coupling.", "search": "The learned potential PET-MAD-S 1.6 proposed the structures: it dropped the atom on up to ten spots of each face (or of one, where they're alike) and put it at 16 random places in the sheet, all within 2.5 Å of the cell's middle, and relaxed 7 ways through, of which 3 had their minima relaxed in DFT. The minima and tops given here were then relaxed in r²SCAN+rVV10, with every atom free and the cell fixed, the tops by a climbing elastic band. The atom was also dropped on any of the usual sites that those lacked in r²SCAN+rVV10 itself. The path is the lowest over all those hops, which may be joined through copies by symmetry. Hops that looked far lower than the highest weren't climbed. No path was tried on which the atom stays behind in place of one of the sheet's, so a lower route may exist. The landings and the path were chosen on the coarser k-mesh. In choosing the deepest minimum, one more within 0.15 eV of the lowest was also compared on the finer one.", "lab_check": "The barriers are unchecked, as we found no measured one for a metal's passage through a known opening. Against related measurements, mostly on supported sheets or bulk crystals, r²SCAN+rVV10 missed two of our marks. Taking a top under the free atom's energy plus 0.3 eV as passable, it gave 4 of 5 reported outcomes (3 of them inferred with DFT's help), but not the only one that was blocked, Au at bilayer silica. For K on graphene it gave a binding 46% (0.46 eV) stronger, and a height just over 7% lower, than those on graphite, against marks of 25% and 7%. It met our marks on 6 bond lengths in graphene's holes (1.2% off on average; 4 are EXAFS fits of N-doped carbon powders) and on adatoms' sites and magnetism (5 of 6 right, but not Co's site).", "known_errors": "The search can miss a lower path or minimum. A second one, with other random starts and twice the effort, moved 5 of 58 random cases' barriers by over 0.1 eV: one down by 0.4 eV (53%), and four up by 8 to 14%. Another learned potential led DFT to a barrier over 0.1 eV lower in 2 of 27 (by 4 to 5%), and to such a deeper minimum in 1 of 28 (by 7% of its binding). Cells about twice as large moved 10 barriers by 0.05 eV on average (1.5% of their mean, but 45% of the smallest), and their binding energies by up to 7%, though the cases that depend most on the k-mesh weren't among them. In 4 cases VASP, on the same structures, differed by up to 0.02 eV in the barrier (at most 8%) and up to 0.13 eV in the binding energy (29% of that one).", "definitions": "A minimum counts if the guest has pulled none of the sheet's atoms from its place, or else only where no other was found. A landing is the lowest such one that an atom dropped from that side relaxed into, which can lie within the sheet, or at which the proposed paths stopped at over 2.1 Å from the middle on that side, if the way from there has the same top. A barrier is the path's top over that landing, so it leaves out the energy to get away again afterwards. The binding energy is the free atom's and the empty sheet's, less that of the deepest minimum that counts, which needn't lie on the path. A height is over the sheet's middle plane, as that lies about the atom. The solid metal is fcc Ni.", "empty_sheet": {"cell": "Mo27S54", "unstrained_lattice_constant_A": 3.172, "faces_are_alike": true, "widest_straight_channel_radius_to_the_nuclei_A": 1.94, "cell_moment_muB": {"r²SCAN+rVV10": 0.0, "HSE06+rVV10": 0.0, "rev-vdW-DF2": 0.0, "RPBE": 0.0}, "highest_filled_and_lowest_empty_level_from_the_upper_vacuum_eV": {"r²SCAN+rVV10": [-5.82, -5.29], "HSE06+rVV10": [-6.12, -5.25]}}, "free_atom_moment_muB": {"r²SCAN+rVV10": 2.0, "HSE06+rVV10": 2.0, "rev-vdW-DF2": 2.0, "RPBE": 2.0}, "energies": {"barrier_from_above_eV": {"r²SCAN+rVV10": 1.46, "HSE06+rVV10": 1.24, "rev-vdW-DF2": 1.47, "RPBE": 1.65}, "binding_energy_eV": {"r²SCAN+rVV10": 3.57, "HSE06+rVV10": 2.59, "rev-vdW-DF2": 3.68, "RPBE": 2.86}, "top_over_the_free_atom_eV": {"r²SCAN+rVV10": -2.1, "HSE06+rVV10": -1.35, "rev-vdW-DF2": -2.21, "RPBE": -1.21}, "deepest_minimum_over_the_solid_metal_eV": {"r²SCAN+rVV10": 1.28}, "top_over_the_solid_metal_eV": {"r²SCAN+rVV10": 2.74}}, "agreement": {"barrier_from_above": "The 4 functionals span 0.41 eV (28% of r²SCAN+rVV10's value), and agree on the sign.", "binding_energy": "The 4 functionals span 1.09 eV (31% of r²SCAN+rVV10's value), and agree on the sign.", "top_over_the_free_atom": "The 4 functionals span 1.00 eV (48% of r²SCAN+rVV10's value), and agree on the sign."}, "rates": {"about": "log₁₀ of the passages a second of an atom at the upper landing, by Arrhenius's law with an assumed, and not calculated, attempt frequency of 10¹³ per second. It leaves out getting away on the far side, and the atom's leaving by easier ways.", "at_100_C": {"r²SCAN+rVV10": -6.7, "HSE06+rVV10": -3.7, "rev-vdW-DF2": -6.9, "RPBE": -9.3, "spread_in_decades": 5.5}, "at_400_C": {"r²SCAN+rVV10": 2.1, "HSE06+rVV10": 3.7, "rev-vdW-DF2": 2.0, "RPBE": 0.6, "spread_in_decades": 3.1}}, "landing_from_above": {"height_A": 1.81, "nearest_neighbours_A": {"S": [2.08, 2.08, 2.08], "Mo": [2.71, 2.71, 2.71]}, "guest_hirshfeld_moment_muB": 0.0, "guest_bader_charge_e": 0.31, "largest_move_of_a_sheet_atom_A": 0.17, "cell_moment_muB": {"r²SCAN+rVV10": 0.0, "HSE06+rVV10": 0.0, "rev-vdW-DF2": 0.0, "RPBE": 0.0}, "highest_filled_and_lowest_empty_level_from_the_upper_vacuum_eV": {"r²SCAN+rVV10": [-5.74, -5.19], "HSE06+rVV10": [-6.06, -5.17]}}, "top_of_the_path": {"height_A": 0.0, "nearest_neighbours_A": {"Mo": [2.28, 2.28, 2.28], "S": [2.47, 2.47, 2.47, 2.47, 2.47, 2.47]}, "guest_hirshfeld_moment_muB": 0.0, "guest_bader_charge_e": 0.23, "largest_move_of_a_sheet_atom_A": 0.34, "cell_moment_muB": {"r²SCAN+rVV10": 0.0, "HSE06+rVV10": 0.0, "rev-vdW-DF2": 0.0, "RPBE": 0.0}, "highest_filled_and_lowest_empty_level_from_the_upper_vacuum_eV": {"r²SCAN+rVV10": [-5.72, -5.38], "HSE06+rVV10": [-6.11, -5.35]}, "energy_of_bending_the_sheet_alone_eV": 1.97}, "path": {"about": "From above to below, in r²SCAN+rVV10, without the finer mesh. Energies count from the landing from above, and the images' include the smearing's entropy.", "steps": [{"minimum_eV": 0.0, "height_A": 1.81, "nearest_neighbours_A": {"S": [2.08, 2.08, 2.08], "Mo": [2.71, 2.71, 2.71]}}, {"hop": "climbed", "top_eV": 1.49, "images_height_A": [1.81, 1.15, 0.65, 0.0, -0.63, -1.13, -1.81], "images_eV": [0.0, 0.28, 0.54, 1.49, 0.55, 0.28, 0.0], "images_cell_moment_muB": [0, 0, 0, 0, 0, 0, 0]}, {"minimum_eV": 0.0, "height_A": -1.81, "nearest_neighbours_A": {"S": [2.08, 2.08, 2.08], "Mo": [2.71, 2.71, 2.71]}}], "higher_paths_tops_eV": [1.89, 1.92]}, "structures": {"about": "Cartesian positions in Å, from r²SCAN+rVV10, of the guest and of 24 of the sheet's atoms about its way.", "cell": [[15.132, 8.737, 0.0], [-15.132, 8.737, 0.0], [0.0, 0.0, 17.0]], "empty": ["Mo 5.04 -0.97 0.00", "Mo 3.36 1.94 0.00", "S 5.04 0.97 1.50", "S -3.36 3.88 1.50", "Mo 0.00 1.94 0.00", "S 1.68 0.97 1.50", "S 1.68 0.97 -1.50", "Mo -1.68 4.85 0.00", "S 0.00 3.88 1.50", "S 0.00 3.88 -1.50", "Mo -3.36 -3.88 0.00", "S -1.68 -4.85 1.50", "Mo 0.00 -3.88 0.00", "Mo -1.68 -0.97 0.00", "S 0.00 -1.94 1.50", "S 0.00 -1.94 -1.50", "Mo 1.68 -0.97 0.00", "S 3.36 -1.94 1.50", "S 3.36 -1.94 -1.50", "S -3.36 -1.94 1.50", "S -3.36 -1.94 -1.50", "Mo -3.36 1.94 0.00", "S -1.68 0.97 1.50", "S -1.68 0.97 -1.50"], "landing_from_above": ["Ni 0.00 0.00 1.89", "Mo 5.06 -0.98 0.00", "Mo 3.39 1.96 0.01", "S 5.08 0.97 1.50", "S -3.38 3.91 1.49", "Mo 0.00 2.01 0.07", "S 1.79 1.03 1.62", "S 1.67 0.97 -1.42", "Mo -1.68 4.87 0.00", "S 0.00 3.95 1.53", "S 0.00 3.89 -1.49", "Mo -3.38 -3.89 0.00", "S -1.70 -4.89 1.49", "Mo 0.00 -3.92 0.01", "Mo -1.74 -1.01 0.07", "S 0.00 -2.07 1.62", "S 0.00 -1.93 -1.42", "Mo 1.74 -1.01 0.07", "S 3.42 -1.97 1.53", "S 3.37 -1.95 -1.49", "S -3.42 -1.97 1.53", "S -3.37 -1.95 -1.49", "Mo -3.39 1.96 0.01", "S -1.79 1.03 1.62", "S -1.67 0.97 -1.42"], "top_of_the_path": ["Ni 0.00 0.00 0.00", "Mo 5.11 -1.01 0.00", "Mo 3.40 1.96 0.00", "S 5.06 0.96 1.50", "S -3.36 3.90 1.50", "Mo 0.00 2.28 0.00", "S 1.72 0.99 1.47", "S 1.72 0.99 -1.47", "Mo -1.68 4.94 0.00", "S 0.00 4.07 1.55", "S 0.00 4.07 -1.55", "Mo -3.43 -3.92 0.00", "S -1.70 -4.86 1.50", "Mo 0.00 -3.93 0.00", "Mo -1.97 -1.14 0.00", "S 0.00 -1.98 1.47", "S 0.00 -1.98 -1.47", "Mo 1.97 -1.14 0.00", "S 3.52 -2.03 1.55", "S 3.52 -2.03 -1.55", "S -3.52 -2.03 1.55", "S -3.52 -2.03 -1.55", "Mo -3.40 1.96 0.00", "S -1.72 0.99 1.47", "S -1.72 0.99 -1.47"]}, "run_times": ["relaxation with r²SCAN+rVV10 in our DFT code (3 atoms): 6 s on 8 vCPUs (AMD EPYC).", "starting structures, relaxed by the learned potential PET-MAD-S 1.6 (81 atoms): 42 s on 4 vCPUs (AMD EPYC).", "r²SCAN+rVV10 relaxations in our DFT code, with searches for lower electronic states, 9 runs (81 to 82 atoms): 99 to 1,036 s each on 16 vCPUs (AMD EPYC, AMD EPYC 9755, Intel Xeon).", "a search for resting places and paths, by the learned potential PET-MAD-S 1.6 (82 atoms): 764 s on 8 vCPUs (Intel Xeon).", "r²SCAN+rVV10 climbing elastic band in our DFT code, with a search for lower electronic states at its top, 6 runs (82 atoms): 908 to 3,791 s each on 16 vCPUs (AMD EPYC, Intel Xeon).", "single points in our DFT code, with searches for lower electronic states, by r²SCAN+rVV10, rev-vdW-DF2, RPBE, 5 runs (1 to 82 atoms): 107 to 1,573 s each on 16 vCPUs (AMD EPYC, AMD EPYC 9755, Intel Xeon).", "HSE06+rVV10 single point in our DFT code, started from r²SCAN+rVV10's, with searches for lower electronic states, 2 runs (82 atoms): 8,426 to 11,720 s each on 16 vCPUs (AMD EPYC 9755, Intel Xeon).", "single points in our DFT code, with searches for lower electronic states, by r²SCAN+rVV10 (81 atoms): 1,802 s on 16 vCPUs (Intel Xeon).", "HSE06+rVV10 single point in our DFT code, started from r²SCAN+rVV10's, with searches for lower electronic states (1 atoms): 30 s on one H200.", "HSE06+rVV10 single point in our DFT code, started from r²SCAN+rVV10's, with searches for lower electronic states (81 atoms): 43 s on one H100.", "r²SCAN+rVV10 relaxation of the solid metal in our DFT code (1 atoms): 8 s on 8 vCPUs (AMD EPYC)."]}